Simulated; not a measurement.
{"formula": "Hf2GaAs3", "space_group": "P-4m2", "property": "electric field gradients and quadrupole couplings", "method": {"name": "r²SCAN", "program": "dft", "known_error": "In our tests on 74 crystals, 83 quadrupole couplings of various elements lay typically 10% from the measured ones, and within 25% four times in five, though small ones can be far off."}, "notes": ["The gradients are for atoms at rest. Vzz is the tensor's principal value of largest size. A coupling is the size of eQVzz/h, for the isotope's tabulated quadrupole moment Q (Stone, IAEA, INDC(NDS)-0833, 2021). A site's number counts its element's sites in the structure's order.", "Spin–orbit coupling is left out, which can move the gradients at and beside Hf. In our tests it moved some heavy elements' by next to nothing, and Bi's in Bi₂Se₃ by over half."], "caution": "Some of these results are doubtful; see the notes after them.", "structure": {"cell": {"a": 3.674, "c": 8.227}, "sites": [["Hf", "2g", 0, 0.5, 0.2725], ["Ga", "1a", 0, 0, 0], ["As", "1b", 0.5, 0.5, 0], ["As", "2g", 0, 0.5, 0.6195]], "relaxed_in": "r²SCAN", "starting_structure": "a calculated one from the Alexandria database"}, "values": {"sites": {"Hf": {"Vzz_1e21_V_per_m2": -6.69, "asymmetry": 0.65, "isotope": "177Hf", "quadrupole_coupling_size_MHz": 545, "highest_NQR_line_MHz": 112}, "Ga": {"Vzz_1e21_V_per_m2": -11.8, "asymmetry": 0.0, "isotope": "69Ga", "quadrupole_coupling_size_MHz": 48.8, "highest_NQR_line_MHz": 24.4}, "As1": {"Vzz_1e21_V_per_m2": -12.8, "asymmetry": 0.0, "Vzz_axis": "along c", "isotope": "75As", "quadrupole_coupling_size_MHz": 96.4, "highest_NQR_line_MHz": 48.2}, "As2": {"Vzz_1e21_V_per_m2": 4.59, "asymmetry": 0.45, "Vzz_axis": "along c (towards a neighbouring Hf)", "isotope": "75As", "quadrupole_coupling_size_MHz": 34.5, "highest_NQR_line_MHz": 17.8}}}, "ground_state": {"method": "r²SCAN", "program": "dft", "energy_above_hull_meV_per_atom": 114, "magnetic_order": "none"}, "notes_on_the_results": {"notes": ["By Löwdin's projections, As1's p orbital along the axis of Vzz holds 1.33 electrons, and the two across it 1.11 each on average; As2's p orbital along the axis of Vzz holds 1.19 electrons, and the two across it 1.23 each on average. These counts move charge from anions to cations, so they compare only between sites with like neighbours, and to about 0.03 electron. In our tests such counts followed large changes of a gradient, but not always those of about 10%.", "At Hf and Ga, a coarser mesh of k-points may change the gradient by up to a quarter, or by 0.04 × 10²¹ V/m² where it is small."]}, "run_times": {"this_property": ["r²SCAN single point with electric field gradients (6 atoms, 3,388 k-points): 27 s on 16 vCPUs (AMD EPYC).", "r²SCAN single point with electric field gradients (6 atoms, 1,620 k-points): 42 s on 4 vCPUs (AMD EPYC).", "r²SCAN single point (6 atoms, 768 k-points): 26 s on 4 vCPUs (AMD EPYC).", "Together these used 12 vCPU-minutes."]}}